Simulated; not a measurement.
{"formula": "EuCo2Ga3", "space_group": "Cmcm", "property": "altermagnetism and spin splitting", "method": {"name": "r²SCAN", "program": "dft", "known_error": "Its classing of a given order agreed with a second analysis for all 137 antiferromagnets in our tests, so it is as sure as the calculated order and structure."}, "notes": ["The remaining notes are on the crystal's structure and ground state.", "r²SCAN puts Eu's filled 4f levels too high, which narrows the gap of a compound of divalent Eu or closes it, and its volume can be 5% too small. r²SCAN puts the magnetic metals Cr, Fe and Co too low in energy beside many of their compounds, so one that has been made can seem unstable, most of all where that element is among its competing phases.", "r²SCAN can give a metal moments that are too large, or that the real one lacks, and can choose the wrong order."], "values": {"is_altermagnet": false, "largest_spin_moment_within_a_sphere_μB": 6.83}, "structure": {"cell": {"a": 10.044, "b": 8.05, "c": 4.954}, "sites": [["Eu", "4c", 0, 0.1606, 0.25], ["Co", "8e", 0.2913, 0, 0], ["Ga", "4c", 0, 0.5614, 0.25], ["Ga", "8g", 0.1934, 0.7739, 0.25]], "relaxed_in": "r²SCAN", "starting_structure": "a measured one from the Crystallography Open Database"}, "ground_state": {"method": "r²SCAN", "program": "dft", "energy_above_hull_meV_per_atom": 3, "magnetic_order": "antiferromagnetic"}, "notes_on_the_results": {"notes": ["In the calculated order, Co spins are parallel out to 2.48 Å, and opposed in all of the Co–Co pairs at 4.11 Å and in none at 4.19 Å. In the calculated order, Eu spins are parallel out to 4.95 Å, and opposed in all of the Eu–Eu pairs at 5.78 Å and in none at 6.00 Å. The real crystal's pattern can be another.", "It isn't an altermagnet, since a translation takes one spin's atoms to the other's, which makes the two spins' bands the same at every k-point. None of the orders that were searched is one."]}}